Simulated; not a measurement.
{"series": "Core levels after adsorption of the compounds MCl3 on bare C54-TiSi₂(001)", "what_changes": "the central atom M", "about": "These values are gathered from the members' own records, and the series may have further members that aren't given here. A pair of members is compared in the methods that have both. The methods disagree on it if two put it in opposite orders, each by more than any stated margin, and it's otherwise too close to tell if one is within that margin. Signs are counted likewise. A percentage is null where the mean size is within the margin. Agreement between methods doesn't show that they're right.", "quantities": [{"quantity": "shift of the named atom's line from the free molecule's, in eV", "methods_and_checks": ["Plane-wave PAW DFT in VASP 6.6.1, as the difference of total energies with and without a core hole, corrected on a surface for the hole's periodic images. Each functional takes the same structure, which r²SCAN+rVV10 in our DFT code relaxed, mostly from a learned potential's proposal. Each element's binding energies are tied to one measured line, so the functionals' agreement on their size shows little, and it's their changes between members that test them. The runs have a frozen core, and on our test molecules r²SCAN's 2p shifts of Al, Si, P and S were on average 6 to 7% larger than all-electron PySCF's, by up to 0.6 eV, and some metals' were off by as large a share or more. A small shift whose initial- and final-state parts nearly cancel can be off by a larger one. A member with unlike atoms of an element gives the sort that its note names. Unless the quantity names an element, that atom can be of another element from one member to the next, as the one that binds comes first. Outside metals each face has its own zero, its vacuum level, so a change of binding energy between faces includes that of their potentials, and spectra wouldn't show it as it stands. Members can differ in their site and coverage, and their own records have the known errors."], "members": [{"member": "BCl3", "note": "1s of B in BCl3, bonded to 3 Cl, and to Si of the surface; counted from free BCl3's B bonded to 3 Cl; its sort is unchecked against measurements", "r²SCAN": -4.69, "RPBE": -4.56, "PBEsol": -4.41}, {"member": "AlCl3", "note": "2p3/2 of Al in AlCl3, bonded to 3 Cl, and to 2 Si and 2 Ti of the surface; counted from free AlCl3's Al bonded to 3 Cl; its sort is unchecked against measurements", "r²SCAN": -4.51, "RPBE": -4.45, "PBEsol": -4.34}, {"member": "PCl3", "note": "2p3/2 of P in PCl3, bonded to 3 Cl, and to Ti of the surface; counted from free PCl3's P bonded to 3 Cl; its sort is unchecked against measurements", "r²SCAN": -4.15, "RPBE": -4.15, "PBEsol": -4.01}], "agreement": {"margin": 0.1, "all methods": {"on_each_member's_sign": {"agree": 3, "disagree": 0}, "on_each_pair's_order": {"agree": 2, "disagree": 0, "too_close_to_tell": 1}}, "RPBE against r²SCAN": {"on_each_member's_sign": {"agree": 3, "disagree": 0}, "on_each_pair's_order": {"agree": 3, "disagree": 0}, "mean_difference": 0.0633, "mean_absolute_difference_as_percent_of_the_mean_size": 1.4, "mean_absolute_difference_in_changes_between_members_as_percent_of_their_mean_size": 24.1}, "PBEsol against r²SCAN": {"on_each_member's_sign": {"agree": 3, "disagree": 0}, "on_each_pair's_order": {"agree": 2, "disagree": 0, "too_close_to_tell": 1}, "mean_difference": 0.197, "mean_absolute_difference_as_percent_of_the_mean_size": 4.4, "mean_absolute_difference_in_changes_between_members_as_percent_of_their_mean_size": 25.9}}}, {"quantity": "Cl 2p3/2 binding energy from the Fermi level, in eV", "methods_and_checks": ["Plane-wave PAW DFT in VASP 6.6.1, as the difference of total energies with and without a core hole, corrected on a surface for the hole's periodic images. Each functional takes the same structure, which r²SCAN+rVV10 in our DFT code relaxed, mostly from a learned potential's proposal. Each element's binding energies are tied to one measured line, so the functionals' agreement on their size shows little, and it's their changes between members that test them. The runs have a frozen core, and on our test molecules r²SCAN's 2p shifts of Al, Si, P and S were on average 6 to 7% larger than all-electron PySCF's, by up to 0.6 eV, and some metals' were off by as large a share or more. A small shift whose initial- and final-state parts nearly cancel can be off by a larger one. A member with unlike atoms of an element gives the sort that its note names. Unless the quantity names an element, that atom can be of another element from one member to the next, as the one that binds comes first. Outside metals each face has its own zero, its vacuum level, so a change of binding energy between faces includes that of their potentials, and spectra wouldn't show it as it stands. Members can differ in their site and coverage, and their own records have the known errors."], "members": [{"member": "BCl3", "note": "2p3/2 of Cl in BCl3, bonded to B, and to Ti of the surface; its sort is unchecked against measurements", "r²SCAN": 199.98, "RPBE": 199.94, "PBEsol": 199.98}, {"member": "AlCl3", "note": "2p3/2 of Cl in AlCl3, bonded to Al, and to Ti of the surface; its sort is unchecked against measurements", "r²SCAN": 199.28, "RPBE": 199.25, "PBEsol": 199.3}, {"member": "PCl3", "note": "2p3/2 of Cl in PCl3, bonded to P; its sort is unchecked against measurements", "r²SCAN": 199.27, "RPBE": 199.22, "PBEsol": 199.25}], "agreement": {"margin": 0.1, "all methods": {"on_each_member's_sign": {"agree": 3, "disagree": 0}, "on_each_pair's_order": {"agree": 2, "disagree": 0, "too_close_to_tell": 1}}, "RPBE against r²SCAN": {"on_each_member's_sign": {"agree": 3, "disagree": 0}, "on_each_pair's_order": {"agree": 2, "disagree": 0, "too_close_to_tell": 1}, "mean_difference": -0.04, "mean_absolute_difference_as_percent_of_the_mean_size": 0.0, "mean_absolute_difference_in_changes_between_members_as_percent_of_their_mean_size": 2.8}, "PBEsol against r²SCAN": {"on_each_member's_sign": {"agree": 3, "disagree": 0}, "on_each_pair's_order": {"agree": 2, "disagree": 0, "too_close_to_tell": 1}, "mean_difference": 0.0, "mean_absolute_difference_as_percent_of_the_mean_size": 0.0, "mean_absolute_difference_in_changes_between_members_as_percent_of_their_mean_size": 5.6}}}, {"quantity": "shift from the substrate's own line, of a surface atom that the species has changed, in eV", "methods_and_checks": ["Plane-wave PAW DFT in VASP 6.6.1, as the difference of total energies with and without a core hole, corrected on a surface for the hole's periodic images. Each functional takes the same structure, which r²SCAN+rVV10 in our DFT code relaxed, mostly from a learned potential's proposal. Each element's binding energies are tied to one measured line, so the functionals' agreement on their size shows little, and it's their changes between members that test them. The runs have a frozen core, and on our test molecules r²SCAN's 2p shifts of Al, Si, P and S were on average 6 to 7% larger than all-electron PySCF's, by up to 0.6 eV, and some metals' were off by as large a share or more. A small shift whose initial- and final-state parts nearly cancel can be off by a larger one. A member with unlike atoms of an element gives the sort that its note names. Unless the quantity names an element, that atom can be of another element from one member to the next, as the one that binds comes first. Outside metals each face has its own zero, its vacuum level, so a change of binding energy between faces includes that of their potentials, and spectra wouldn't show it as it stands. Members can differ in their site and coverage, and their own records have the known errors."], "members": [{"member": "BCl3", "note": "2p3/2 of surface Ti bonded to 8 Si, and to Cl of the species; its sort is unchecked against measurements", "r²SCAN": 0.67, "RPBE": 0.61, "PBEsol": 0.61}, {"member": "AlCl3", "note": "2p3/2 of surface Ti bonded to 7 Si, and to Cl and Al of the species; its sort is unchecked against measurements", "r²SCAN": 0.64, "RPBE": 0.58, "PBEsol": 0.59}, {"member": "PCl3", "note": "2p3/2 of surface Ti bonded to 8 Si, and to P of the species; its sort is unchecked against measurements", "r²SCAN": 0.05, "RPBE": 0.06, "PBEsol": 0.07}], "agreement": {"margin": 0.1, "all methods": {"on_each_member's_sign": {"agree": 2, "disagree": 0, "too_close_to_tell": 1}, "on_each_pair's_order": {"agree": 2, "disagree": 0, "too_close_to_tell": 1}}, "RPBE against r²SCAN": {"on_each_member's_sign": {"agree": 2, "disagree": 0, "too_close_to_tell": 1}, "on_each_pair's_order": {"agree": 2, "disagree": 0, "too_close_to_tell": 1}, "mean_difference": -0.0367, "mean_absolute_difference_as_percent_of_the_mean_size": 9.6, "mean_absolute_difference_in_changes_between_members_as_percent_of_their_mean_size": 11.3}, "PBEsol against r²SCAN": {"on_each_member's_sign": {"agree": 2, "disagree": 0, "too_close_to_tell": 1}, "on_each_pair's_order": {"agree": 2, "disagree": 0, "too_close_to_tell": 1}, "mean_difference": -0.03, "mean_absolute_difference_as_percent_of_the_mean_size": 9.6, "mean_absolute_difference_in_changes_between_members_as_percent_of_their_mean_size": 12.9}}}]}